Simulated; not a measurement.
{"formula": "Sr2NF", "space_group": "R3m", "property": "band gap", "method": {"name": "HSE06, without phonons or spin–orbit coupling, but for the values that name the coupling", "program": "dft", "known_error": "In our tests on 150 semiconductors to which it gave 1 to 4 eV, HSE06 missed the measured gap by 0.3 eV on average, and was up to about 1 eV too narrow in ionic ones."}, "notes": ["Coordinates of k are in the reciprocal axes of the conventional cell."], "structure": {"cell": {"a": 3.703, "c": 19.242}, "sites": [["Sr", "3a", 0, 0, 0], ["Sr", "3a", 0, 0, 0.1886], ["N", "3a", 0, 0, 0.5937], ["F", "3a", 0, 0, 0.422]], "relaxed_in": "r²SCAN", "starting_structure": "a calculated one from the Alexandria database"}, "values": {"band_gap_eV": 2.45, "gap_type": "indirect", "valence_top_at": "zone-boundary point k = (0, 0.5, 1)", "conduction_bottom_at": "Γ", "least_direct_gap_eV": 2.57, "least_direct_gap_at": "Γ", "band_gap_with_spin_orbit_eV": 2.44}, "ground_state": {"method": "r²SCAN", "program": "dft", "energy_above_hull_meV_per_atom": 60, "band_gap_eV": 1.81, "magnetic_order": "none"}, "notes_on_the_results": {"notes": ["The gap with spin–orbit coupling is HSE06's, less the 0.01 eV that the coupling takes from the gap in r²SCAN on this structure.", "The remaining notes are on the crystal's structure and ground state.", "The crystal lies 60 meV per atom above another structure of this formula, one built by analogy in space group R-3m."]}, "run_times": {"this_property": ["HSE06 single point with band energies (4 atoms, 108 k-points, bands at 3 k-points): 6 s on 16 vCPUs (AMD EPYC).", "r²SCAN+SOC single point with band energies (4 atoms, 108 k-points, with a search for the band edges over many further k-points): 20 s on 4 vCPUs (Intel Xeon).", "Together these used 2.9 vCPU-minutes.", "Of these, the runs added for a study of the band edges with spin–orbit coupling (methods run: r²SCAN+SOC) used 80 vCPU-seconds.", "A calculation may also rest on runs that weren't added for it."]}}